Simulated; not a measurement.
{"step": "CH3OH* → CH3* + OH*", "face": "HfN(100)", "about": "Part of a network of reactions for the thermal atomic layer deposition of HfN on itself. The slab was cut from the crystal at rev-vdW-DF2's lattice (a = 4.529 Å), and is 6.9 Å thick, with its lowest 50% of atoms held and Hf and N outermost. In rev-vdW-DF2 it had the lowest surface energy of 6 endings with the film's own formula, of 6 low-index faces that aren't polar, each in its smallest cell. In rev-vdW-DF2's tests of this slab with Cl, CO and an adatom, a finer k-mesh than the energies' moved an energy of adsorption by up to 0.02 eV (1.1%), a wider cell (where the site was the same) by 0.01 eV (0.6%), and more held layers by 0.07 eV (3.0%), where the percentages are of those energies' mean size. Its low work function can bring the program's warning of density in the vacuum, but 7.5 Å more vacuum moved the energies of NH₃, NH₂ and Br by at most 0.001 eV (0.1% of their binding). Vibrations are taken on a rigid slab, so by the reduced mass the stretch of a bond to one of its N, other than H's, can be a quarter or more too low.", "method": "Plane-wave PAW DFT in our DFT code. rev-vdW-DF2 made the structures and vibrations, from starts that learned potentials proposed, and r²SCAN+rVV10, optB88-vdW and RPBE are single points on those structures. optB88-vdW is close kin to rev-vdW-DF2, so their agreement shows little, and RPBE has no dispersion, so it binds large fragments too weakly. A star marks what is adsorbed. Each fragment is alone in its cell on a clean face, where a film that grows is crowded and rough. Energies are electronic, with no zero-point energy unless they say so. The slab is Hf40N40, with its lowest 40 atoms held, in a cell of 1.03 nm² by 25 Å, with a dipole correction. Its k-mesh is 2×2 shifted for structures and 3×3 for energies, which are extrapolated from a Gaussian smearing of 0.2 eV. Each energy had a search for lower electronic states. rev-vdW-DF2's also tested for a magnet, and the other methods have spin only where it found one. Wavenumbers are with the slab held still, so by the reduced mass the stretch of a bond to one of its atoms is too low, by up to about half where that atom is much the lighter. Reactants and products are each at their lowest found, and apart, from runs that aren't among those timed here. Free molecules and solids were relaxed in rev-vdW-DF2 too, in cells and meshes of their own, and each method has one cutoff for them and the slab. Atoms count as bonded within 1.22 times the sum of their covalent radii plus 0.1 Å, and hollows of different stacking aren't told apart.", "search": "The learned potential PET-MAD began 18 scans and 40 guesses with the bonds half made, and refined the lowest, which it also tried at 24 other places. Another learned potential climbed from 32 copies of the lowest tops. DFT tried 2 of the lowest paths, and a lower one may exist. Moves between sites and conformers are taken to be faster than the step. One calculator jumped between all these structures, which is the likely cause of any warning on its trajectory's energy.", "known_errors": ["Against 15 barriers of small molecules on Ru, Rh, Ir and NiAl, derived from measurements (three are those of functionals that match molecular beams, one of them RPBE), the mean absolute error was 0.41 eV (46% of the mean size) in rev-vdW-DF2, 0.50 (55%) in r²SCAN+rVV10, 0.35 (39%) in optB88-vdW and 0.16 (18%) in RPBE. On average rev-vdW-DF2 put the 7 from the gas 0.56 eV (77%) too low, the 5 splittings on the surface 0.29 eV (31%) too low and the 3 recombinations 0.28 eV (22%) too high. In rev-vdW-DF2, 29 differences between them of over 0.2 eV (0.87 on average) were 58% off, and 86% had the right sign. So rev-vdW-DF2 missed our pass mark (0.2 eV and 25%, with differences under 50% off and 85% right in sign). RPBE met it. Trends between faces are barely tested. No measured case had a halogen, a precursor or a large ligand, or was on Mo or a silicide.", "A random 162 steps were searched again on PET-MAD alone, about three times as hard and from another seed. In rev-vdW-DF2 its top was over 0.1 eV lower (about 14% of a typical barrier) in 24, and that much higher in 11. Only 10 of the lower ones were converged saddles that lead to the products, and those were at most 0.5 eV lower.", "As a test of the program alone, VASP made r²SCAN+rVV10 single points on the same structures for 1099 steps of smaller fragments without spin. Its barriers differed from our DFT code's by a mean 0.004 eV (0.6% of their mean size), and by at most 0.03."], "outcome": "The top is a saddle that was converged on DFT's forces, with a negative curvature along its mode. DFT relaxations from its two sides gave the structures before and after it. Those could stop at 0.05 eV/Å, so either may be a shelf and no true minimum.", "top_above_the_reactants_eV": {"rev-vdW-DF2": 0.88, "r²SCAN+rVV10": 0.81, "optB88-vdW": 0.8, "RPBE": 0.82, "range": "0.08 eV, 10% of their mean size (0.08 eV without RPBE)"}, "top_above_the_free_molecule_eV": {"rev-vdW-DF2": -0.02, "r²SCAN+rVV10": -0.22, "optB88-vdW": -0.16, "RPBE": 0.52, "range": "0.74 eV, 322% of their mean size (0.20 eV without RPBE)", "signs": "differ, but only by RPBE's"}, "reaction_energy_eV": {"rev-vdW-DF2": -2.03, "r²SCAN+rVV10": -2.45, "optB88-vdW": -2.21, "RPBE": -2.29, "range": "0.42 eV, 19% of their mean size (0.42 eV without RPBE)", "signs": "agree"}, "rates": {"about": "By transition-state theory, at kT/h over the highest in free energy of the top and the two sides, with no tunnelling, diffusion or count of equivalent paths. Where two fragments meet, a constant is per site, and is to be multiplied by both coverages. The adsorbate's atoms vibrate harmonically on a rigid slab, with imaginary modes and those under 50 cm⁻¹ raised to that, which understates the entropy of what is loosely bound.", "°C": [200, 300, 400], "forward": {"rev-vdW-DF2_zero_point_change_to_the_top_eV": -0.16, "rev-vdW-DF2_prefactor_over_the_top_at_300_°C_per_s": "1.3e+13", "log10_rate_constant_per_s": {"rev-vdW-DF2": [5.3, 6.8, 7.8], "r²SCAN+rVV10": [6.0, 7.3, 8.3], "optB88-vdW": [6.1, 7.4, 8.4], "RPBE": [5.9, 7.3, 8.2], "range": [0.8, 0.6, 0.6], "range_without_RPBE": [0.8, 0.6, 0.6]}}, "backward": {"rev-vdW-DF2_zero_point_change_to_the_top_eV": 0.04, "rev-vdW-DF2_prefactor_over_the_top_at_300_°C_per_s": "1.4e+12", "log10_rate_constant_per_s": {"rev-vdW-DF2": [-19.2, -13.7, -9.9], "r²SCAN+rVV10": [-23.0, -16.9, -12.6], "optB88-vdW": [-20.3, -14.7, -10.7], "RPBE": [-21.3, -15.5, -11.4], "range": [3.8, 3.2, 2.7], "range_without_RPBE": [3.8, 3.2, 2.7]}}, "from_the_gas": {"about": "Of an ideal gas that is trapped at every collision, and then either leaves or takes this step, on 15 sites a nm².", "collisions_per_site_and_s_at_10_Pa": [14000.0, 13000.0, 12000.0], "log10_chance_per_collision": {"rev-vdW-DF2": [-2.0, -2.0, -1.9], "r²SCAN+rVV10": [-0.2, -0.4, -0.5], "optB88-vdW": [-0.6, -0.8, -0.9], "RPBE": [-7.7, -6.7, -5.9], "range": [7.5, 6.3, 5.4], "range_without_RPBE": [1.8, 1.6, 1.4]}}}, "in_rev-vdW-DF2": {"apart": {"CH3OH*": "O to 1 Hf", "CH3*": "C to 1 Hf", "OH*": "O to 1 Hf"}, "along_the_path": {"before": {"eV_against_the_top_on_the_structures_mesh": -0.85, "parting_C1–O5_Å": 1.45, "bonded": "O to 1 Hf"}, "top": {"eV_against_the_top_on_the_structures_mesh": 0.0, "parting_C1–O5_Å": 1.93, "bonded": "O to 1 Hf"}, "after": {"eV_against_the_top_on_the_structures_mesh": -2.98, "parting_C1–O5_Å": 3.32, "bonded": "C to 1 Hf; O to 1 Hf"}}, "at_the_top": {"bonds_to_the_slab_Å": {"O5–Hf(s)": [2.15]}, "own_bonds_Å": {"C1–H2": 1.09, "C1–H3": 1.09, "C1–H4": 1.09, "O5–H6": 0.98}, "bader_charge_e": -0.46, "bader_charges_e": {"C1": 0.02, "H2": 0.02, "H3": 0.02, "H4": 0.04, "O5": -1.07, "H6": 0.52}, "work_function_eV": {"clean": 2.87, "with_it": 2.87}, "d_band_centre_of_the_bonded_atoms_when_clean_eV": 1.44, "moment_of_the_cell_μB": 0.57, "largest_move_of_a_slab_atom_Å": 0.17, "wavenumbers_cm-1": "523i 75 82 121 142 152 342 409 597 670 780 909 1374 1386 2989 3147 3150 3612", "structure_Å": "C1 0.00 0.00 2.97; H2 1.02 -0.03 2.57; H3 -0.75 -0.62 2.49; H4 -0.11 0.12 4.04; O5 -0.63 1.65 2.18; H6 -0.13 2.34 2.65; Hf(s) -0.61 1.70 0.03"}}, "notes": ["No barrier was sought between the gas and its adsorbed state."], "run_times": ["a search for a fragment's poses with the learned potential PET-MAD (86 atoms): 228 s on 16 vCPUs (Intel Xeon).", "a search for a step's saddles with the learned potential PET-MAD (86 atoms): 2,416 s on 16 vCPUs (Intel Xeon).", "rev-vdW-DF2 search for a saddle and its ends in our DFT code, with the learned potential PET-MAD choosing the steps, 2 runs (86 atoms): 1,452 to 1,550 s each on 16 vCPUs (AMD EPYC, Intel Xeon).", "rev-vdW-DF2 relaxation of a slab in our DFT code (80 atoms): 41 s on 16 vCPUs (AMD EPYC).", "rev-vdW-DF2 single point on a slab in our DFT code, with a search for lower electronic states, 4 runs (80 to 86 atoms): 50 to 995 s each on 16 vCPUs (AMD EPYC, Intel Xeon).", "r²SCAN+rVV10 single point on a slab in our DFT code, with a search for lower electronic states, 3 runs (80 to 86 atoms): 185 to 508 s each on 16 vCPUs (AMD EPYC).", "optB88-vdW single point on a slab in our DFT code, with a search for lower electronic states, 3 runs (80 to 86 atoms): 68 to 479 s each on 16 vCPUs (AMD EPYC).", "RPBE single point on a slab in our DFT code, with a search for lower electronic states, 3 runs (80 to 86 atoms): 60 to 1,144 s each on 16 vCPUs (AMD EPYC, Intel Xeon).", "searches for saddles and their ends with a learned potential, and not DFT (86 atoms): 20 s on one shared H100.", "rev-vdW-DF2 force constants of an adsorbate by finite differences in our DFT code, 2 runs (86 atoms): 689 to 1,036 s each on 16 vCPUs (AMD EPYC)."]}